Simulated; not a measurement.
{"formula": "CsBrF2", "space_group": "Pnma", "property": "band gap", "method": {"name": "HSE06, without phonons or spin–orbit coupling, but for the values that name the coupling", "program": "dft"}, "notes": ["HSE06's band edges were sought on its k-mesh, at points where the ground state's bands lie at or near their edges, and where its own levels pointed to a narrower gap. So a place that symmetry doesn't fix is usually taken from those bands, and is only rough.", "Coordinates of k are in the reciprocal axes of the conventional cell."], "caution": "The crystal's structure or ground state is in some doubt; see the notes after the results.", "values": {"band_gap_eV": 5.14, "gap_type": "indirect, but nearly direct", "valence_top_at": "Γ", "conduction_bottom_at": "near k = (0, 0, 0.33)", "least_direct_gap_eV": 5.17, "least_direct_gap_at": "Γ", "band_gap_with_spin_orbit_eV": 5.05}, "structure": {"cell": {"a": 10.176, "b": 5.426, "c": 7.892}, "sites": [["Cs", "4c", 0.1032, 0.25, 0.1483], ["Br", "4c", 0.1547, 0.25, 0.6143], ["F", "4c", 0.0103, 0.25, 0.7791], ["F", "4c", 0.3016, 0.25, 0.4492]], "relaxed_in": "r²SCAN", "starting_structure": "a calculated one, made by putting other elements into a structure from the Materials Project or the Crystallography Open Database and relaxing it with the learned potential PET-OMat"}, "ground_state": {"method": "r²SCAN", "program": "dft", "energy_above_hull_meV_per_atom": 10, "band_gap_eV": 3.91, "magnetic_order": "none"}, "notes_on_the_results": {"notes": ["At their nearest, the two edges' k-points lie 0.27 Å⁻¹ apart.", "The gap with spin–orbit coupling is HSE06's, less the 0.09 eV that the coupling takes from the gap in r²SCAN on this structure.", "The remaining notes are on the crystal's structure and ground state.", "The crystal lies 10 meV per atom above another structure of this formula, one from our own calculations in space group R-3m."], "on_the_method": {"known_error": "In our tests on ten ionic halides to which it gave 4 to 6 eV, HSE06 was 1.1 to 2.6 eV narrower than the measured band gap."}}, "run_times": {"this_property": ["HSE06 single point with band energies (16 atoms, 18 k-points, bands at 6 k-points): 9 s on 16 vCPUs (AMD EPYC).", "r²SCAN+SOC single point with band energies (16 atoms, 24 k-points, with a search for the band edges over many further k-points): 33 s on 16 vCPUs (Intel Xeon).", "Together these used 11 vCPU-minutes.", "Of these, the runs added for a study of the band edges with spin–orbit coupling (methods run: r²SCAN+SOC) used 8.8 vCPU-minutes.", "A calculation may also rest on runs that weren't added for it."]}}